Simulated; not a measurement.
{"formula": "Mg4TeSe2S", "space_group": "P-4m2", "property": "lattice thermal conductivity", "of": {"temperature_K": 600}, "method": {"name": "the phonons' Boltzmann equation with three-phonon, four-phonon and isotope scattering, and wave-like tunnelling between branches, on forces from r²SCAN+rVV10", "program": "The DFT code, phono3py 4.13 and FourPhonon 1.3, with our own scripts for the force constants", "known_error": "In our test of r²SCAN near 300 K on 44 crystals that are bonded in three dimensions, it lay typically 13% above single crystals' measured values and 50% above polycrystals', and one in ten was off by a factor of 2."}, "notes": ["Te and Se are ordered here on sites with like surroundings, over which a real sample may mix them at random. The conductivity is the ordered model's. Scattering by disorder is left out, so the disordered alloy's may be several times lower, above all where it mixes unlike masses.", "The conductivity is a mean over directions, for the perfect lattice as it is at 0 K, whether or not that survives to this temperature.", "The force constants were fitted to the forces in 140 randomly displaced supercells, with Born charges found by perturbation theory with r²SCAN.", "The strongest bonds set the cubic forces' share, which says little of a loosely held atom.", "The carriers' medians are weighted by the heat that each mode carries, and that of the free path needn't be the product of the other two. These medians follow whichever modes still carry the heat, so more scattering can raise them.", "Branches are counted from the lowest at each wavevector.", "The phonons' mesh has 1,445 wavevectors, and a listed mode's share of the heat is that of all its equivalent wavevectors together. The modes nearest Γ also stand for the longer waves that the mesh misses, so their shares, and those of the lowest frequencies, depend on the mesh. The four-phonon rates are sampled at random, so the lifetime and share of a mode that is scattered mostly that way can be far off.", "Tunnelling between branches is in the conductivity, and is left out of the shares of the heat and of the medians.", "The grains' walls are taken to scatter every phonon. The values by axis within one grain have the bulk crystal's tunnelling.", "An element's sites are numbered in the order in which the structure lists them.", "Wavevectors q are in the reciprocal axes of the conventional cell.", "The values leave out spin–orbit coupling.", "The remaining notes are on the crystal's structure and ground state.", "The gap in r²SCAN+rVV10 is typically 20 to 30% too narrow, by our tests."], "values": {"conductivity_W_per_m_K": 4.3, "conductivity_by_axis_W_per_m_K": {"a": 5.0, "b": 5.0, "c": 2.9}, "isotopically_pure_conductivity_W_per_m_K": 4.4, "conductivity_in_100_nm_grains_W_per_m_K": 2.9, "conductivity_by_axis_within_one_100_nm_grain_W_per_m_K": {"a": 3.6, "b": 3.6, "c": 1.6}, "frequency_below_which_heat_is_carried_in_100_nm_grains_cm-1": {"50%": 59, "90%": 126}, "percent_of_heat_by_the_lowest_three_branches_in_100_nm_grains": 49, "lattice_thermal_diffusivity_mm2_per_s": 2.8, "isochoric_heat_capacity_MJ_per_m3_K": 1.51, "heat_carriers": {"median_free_path_nm": 24, "median_speed_km_per_s": 2.2, "median_lifetime_ps": 13, "percent_of_heat_capacity_that_carries_half_the_heat": 2.2}, "frequency_below_which_heat_is_carried_cm-1": {"50%": 46, "90%": 112}, "percent_of_heat_by_frequency_cm-1": {"0 to 20": 13, "20 to 40": 30, "40 to 60": 21, "60 to 80": 12, "80 to 100": 10, "100 to 120": 6, "120 to 140": 3, "140 to 160": 1, "over 160": 4}, "percent_of_heat_by_branch": {"1": 21, "2": 24, "3": 18, "4": 7, "5": 6, "6": 5, "7 to 24": 20}, "modes_that_carry_the_most_heat": [{"branch": 3, "at": "q = (1/17, 0, 0)", "equivalent_wavevectors": 4, "frequency_cm-1": 22, "speed_km_per_s": 4.7, "lifetime_ps": 80, "percent_of_heat": 3.8}, {"branch": 3, "at": "q = (1/17, 0, 1/5)", "equivalent_wavevectors": 8, "frequency_cm-1": 35, "speed_km_per_s": 4.5, "lifetime_ps": 34, "percent_of_heat": 3.0}, {"branch": 2, "at": "q = (1/17, 0, 0)", "equivalent_wavevectors": 4, "frequency_cm-1": 13, "speed_km_per_s": 2.8, "lifetime_ps": 130, "percent_of_heat": 2.3}, {"branch": 2, "at": "q = (2/17, 1/17, 1/5)", "equivalent_wavevectors": 16, "frequency_cm-1": 29, "speed_km_per_s": 2.9, "lifetime_ps": 33, "percent_of_heat": 1.7}, {"branch": 1, "at": "q = (1/17, 0, 1/5)", "equivalent_wavevectors": 8, "frequency_cm-1": 15, "speed_km_per_s": 2.3, "lifetime_ps": 71, "percent_of_heat": 1.6}, {"branch": 1, "at": "q = (0, 0, 1/5)", "equivalent_wavevectors": 2, "frequency_cm-1": 15, "speed_km_per_s": 2.6, "lifetime_ps": 170, "percent_of_heat": 1.6}, {"branch": 2, "at": "q = (0, 0, 1/5)", "equivalent_wavevectors": 2, "frequency_cm-1": 15, "speed_km_per_s": 2.6, "lifetime_ps": 170, "percent_of_heat": 1.6}, {"branch": 2, "at": "q = (1/17, 0, 1/5)", "equivalent_wavevectors": 8, "frequency_cm-1": 17, "speed_km_per_s": 2.3, "lifetime_ps": 68, "percent_of_heat": 1.6}], "heat_capacity_weighted_anharmonic_linewidth_percent_of_frequency": 2.3, "that_linewidth_without_four_phonon_scattering_percent": 1.1, "cubic_forces_at_classical_thermal_displacements_percent_of_harmonic": 30, "four_phonon_percent_of_heat_carrying_phonons_scattering": 22, "tunnelling_percent_of_conductivity": 3}, "structure": {"cell": {"a": 4.259, "c": 11.794}, "sites": [["Mg", "2g", 0, 0.5, 0.1467], ["Mg", "2g", 0, 0.5, 0.6077], ["Te", "1a", 0, 0, 0], ["Se", "2f", 0.5, 0.5, 0.2702], ["S", "1d", 0, 0, 0.5]], "relaxed_in": "r²SCAN+rVV10", "starting_structure": "a calculated one, made by putting other elements into a structure from the Materials Project or the Crystallography Open Database and relaxing it with the learned potential PET-OMat"}, "ground_state": {"method": "r²SCAN+rVV10", "program": "dft", "energy_above_hull_meV_per_atom": 48, "magnetic_order": "none"}, "notes_on_the_results": {"notes": ["The conductivity would be 34% higher without four-phonon scattering, and 4% lower in the relaxation-time approximation.", "Our own correction for the longest sound waves, which phono3py's mesh samples poorly, gives 9% of the conductivity.", "Tunnelling isn't calculated again for the mean values without four-phonon scattering, with one isotope of each element and in grains, but is held at 0.13 W/(m K).", "By the fitted force constants, the lowest optical mode at Γ is 52 cm⁻¹, moving the atoms mostly perpendicular to c, with 49% of its kinetic energy on Te, 26% on Se and 21% on Mg (17% on Mg1); and the lowest mode of the waves that double the cell, at Z, is 32 cm⁻¹, moving the atoms mostly perpendicular to c, with 50% of its kinetic energy on Te, 25% on Se and 21% on Mg (11% on Mg1 and 10% on Mg2). Under 40 cm⁻¹ the fit can be off by tens of cm⁻¹, and can hide a weak instability.", "A separate calculation of its harmonic spectrum, by frozen waves, found no imaginary mode at its own wavevectors."]}, "run_times": {"this_property": ["Drawing of randomly displaced supercells: 1 s on 4 vCPUs (AMD EPYC).", "r²SCAN+rVV10 single point, 116 runs: from 8 s (32 atoms, 2×2×2 k-mesh) to 21 s (40 atoms, 12 k-points) on 16 vCPUs (AMD EPYC), summing to 25 min.", "r²SCAN+rVV10 single point, 28 runs (24 atoms, 12 k-points): 17 to 27 s each on 4 vCPUs (AMD EPYC), summing to 9.4 min.", "r²SCAN DFPT permittivity and Born charges with their ground state (8 atoms, 100 k-points, further k-points of its own for the field's response): 27 s on 16 vCPUs (AMD EPYC).", "phono3py and FourPhonon, phonon Boltzmann transport with three-phonon scattering and randomly sampled four-phonon processes, after a fit of force constants to given forces (8 atoms, 1,445 three-phonon q-points): 2.8 min on 16 vCPUs (AMD EPYC).", "Together these used 8.1 vCPU-hours."]}}